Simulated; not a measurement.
{"formula": "MnIn2Cr2S6", "space_group": "C2/m", "property": "lattice thermal conductivity", "of": {"temperature_K": 600}, "method": {"name": "the phonons' Boltzmann equation with three-phonon, four-phonon and isotope scattering but none by electrons or spins, and wave-like tunnelling between branches, on forces from r²SCAN", "program": "The DFT code, phono3py 4.13 and FourPhonon 1.3, with our own scripts for the force constants", "known_error": "In our tests near 300 K, some in PBEsol, crystals that were too anharmonic for this method or had imaginary modes came out at 0.3 to 4 times the measured value."}, "notes": ["The crystal is taken as perfectly ordered, and any mixing of its elements on one kind of site, as in a solid solution, would usually lower the conductivity, and greatly if their masses differ widely.", "An element's sites are numbered in the order in which the structure lists them.", "The supercells' electrons are smeared by 0.2 eV, which weakens any anomaly that comes from the Fermi surface.", "Wavevectors q are in the reciprocal axes of the conventional cell. After ≡ comes the shortest equivalent one.", "The remaining notes are on the crystal's structure and ground state.", "Without a U, r²SCAN can turn an insulating sulfide or selenide with moments into a metal, as r²SCAN did GaV₄S₈ in our tests, though most such metals had no gap in HSE06 either.", "r²SCAN can give a metal moments that are too large, or that the real one lacks, and can choose the wrong order."], "caution": "Some of these results are doubtful; see the notes after them.", "structure": {"cell": {"a": 6.303, "b": 10.902, "c": 6.582, "beta": 108.51}, "sites": [["Mn", "2a", 0, 0, 0], ["In", "4h", 0, 0.1669, 0.5], ["Cr", "4g", 0, 0.3343, 0], ["S", "4i", 0.2627, 0, 0.7805], ["S", "8j", 0.2384, 0.1754, 0.2192]], "relaxed_in": "r²SCAN", "starting_structure": "a calculated one from the Alexandria database"}, "values": {"conductivity_W_per_m_K": null}, "ground_state": {"method": "r²SCAN", "program": "dft", "energy_above_hull_meV_per_atom": 120, "magnetic_order": "antiferromagnetic"}, "notes_on_the_results": {"notes": ["The conductivity isn't settled, since in displacements as large as thermal motion's at 600 K the cubic forces are 31.3% of the harmonic ones, and we trust force constants of the lattice at rest only up to 30%. Its phonons' widths are on average 6.9% of their frequencies. The fitted force constants give no imaginary phonon.", "The solution itself came to 1.16 W/(m K), as a mean over directions. That and the figures below may be far off, and count as no values. In our tests, crystals that were too anharmonic mostly came out at 0.4 to 0.9 times their measured conductivities, but CuI at 4 times. The force constants were fitted to the forces in 64 randomly displaced supercells, without the long-range forces of Born charges, which need a gap.", "By direction, the solution came to 1.29 W/(m K) along a, 1.18 along b and 1.08 along c, and its principal values are 1.02, 1.18 and 1.30. The lowest lies 8° from the normal to a and b.", "The forces are those of the antiferromagnetic state that was calculated, at 0 K. Its spins then have less symmetry than the crystal, so the fit averages the force constants over their domains, and misses the harmonic forces by 3.5%. Heat that the spins carry is left out, and so is their scattering of phonons. That scattering would lower the lattice's part, above all where the spins are disordered. In r²SCAN the crystal has no gap, or one of under 0.1 eV. Heat that electrons carry, which is most of a good metal's, is left out, and so is their scattering of phonons. In our test, InAs, InSb and black phosphorus, whose calculated gaps are under 0.1 eV, came within 13% of their measured conductivities. Cu, TiC and θ-TaN came within 15% of the lattice's part in published calculations that have that scattering, but W was 4 times as high. Al was about 2 to 3.5 times as high as published even without it. TiN, HfN, TaC and NbC, which were checked for their high values, were 4 to 9 times as high as published lattice parts.", "The heat capacity is 2.08 MJ/(m³ K). In displacements as large as classical thermal motion's, the cubic forces are 31% of the harmonic ones. The strongest bonds set that figure, which says little of a loosely held atom. Over all the modes, most of which carry little heat, the phonons' widths are on average 6.9% of their frequencies. Four-phonon collisions make 13% of the scattering of those that carry the heat.", "Half of the heat is carried by phonons below 45 cm⁻¹, and nine tenths below 135, in a spectrum that reaches 295. Half is carried by free paths of over 11 nm, in modes that hold 0.57% of the heat capacity. Half is carried by phonons that are faster than 2.5 km/s, and half by those that live longer than 3.5 ps. These medians follow whichever modes still carry the heat, so more scattering can raise them.", "By frequency, in steps of 25 cm⁻¹ from zero, the shares of the heat are 19, 38, 20, 6, 5, 4, 2, 1 and 2%, with 3% above 225. By branch, counted from the lowest at each wavevector, the first 6 carry 32, 24, 23, 1, 1 and 1%, and the other 27 together 17%.", "These are the 8 modes with the largest shares of the heat on this mesh of 810 wavevectors, each with its number of equivalent wavevectors, its frequency, speed and lifetime, and their joint share: branch 1 at q = (0, 1/5, 0), ×2, 15 cm⁻¹, 2.4 km/s, 84 ps, 5.2%; branch 3 at q = (0, 0, 1/9), ×2, 29 cm⁻¹, 4.9 km/s, 14 ps, 3.1%; branch 3 at q = (1/9, 0, 0), ×2, 32 cm⁻¹, 5.0 km/s, 12 ps, 3.0%; branch 2 at q = (1/9, 0, −1/9), ×2, 18 cm⁻¹, 2.5 km/s, 44 ps, 2.7%; branch 1 at q = (1/9, 1/5, 0), ×4, 22 cm⁻¹, 2.4 km/s, 23 ps, 2.4%; branch 3 at q = (0, 1/5, 0), ×2, 30 cm⁻¹, 4.8 km/s, 9.5 ps, 2.2%; branch 1 at q = (0, 1/5, 1/9), ×4, 21 cm⁻¹, 2.5 km/s, 21 ps, 2.2%; branch 1 at q = (1/9, 0, −1/9), ×2, 17 cm⁻¹, 2.5 km/s, 32 ps, 2.0%. The modes nearest Γ also stand for the longer waves that the mesh misses, so their shares, and those of the lowest frequencies, depend on the mesh.", "It would be 12% higher without four-phonon scattering, the same with one isotope of each element, and the same by relaxation times. Tunnelling between modes gives 25% of it, or 0.29 W/(m K), which is left out of the shares of the heat above. Our own correction for the longest sound waves, which phono3py's mesh samples poorly, gives 11% of the conductivity. In grains of 100 nm, whose walls scatter every phonon, it is 1.00 W/(m K), or 86% as much. That includes 0.29 W/(m K) of tunnelling, which was calculated again with the walls' scattering added to the modes' widths. Of the heat in those grains, tunnelling aside, half is carried below 51 cm⁻¹ and nine tenths below 150, and the lowest three branches carry 75%. With tunnelling, the conductivity within such a grain is 1.12 W/(m K) along a, 0.97 along b and 0.93 along c. Tunnelling isn't calculated again for the mean values without four-phonon scattering and with one isotope of each element, but is held at 0.29 W/(m K).", "By the fitted force constants, the lowest optical mode at Γ is 90 cm⁻¹, moving the atoms mostly along a, with 47% of its kinetic energy on In, 35% on Mn and 15% on S (12% on S1); and the lowest mode of the waves that double the cell, at the zone-boundary point q = (1, 0, 0) ≡ (0, 1, 0), is 54 cm⁻¹, moving the atoms mostly along a, with 76% of its kinetic energy on In and 15% on S (14% on S2). A mode can be low because its atoms are heavy, so these shares needn't show which atom is held most loosely.", "At 600 K its phonons are strongly damped. Heat then also shifts their frequencies, which is left out, and can change the value by a third or more.", "A separate calculation of its harmonic spectrum, by frozen waves, found no imaginary mode at its own wavevectors.", "The remaining notes are on the crystal's structure and ground state.", "In its magnetic order, a distortion strains the crystal by up to 0.2% and shifts atoms by up to 0.02 Å, which is averaged out in the structure that is given."]}, "run_times": {"this_property": ["Drawing of randomly displaced supercells: 2 s on 4 vCPUs (Intel Xeon).", "r²SCAN single point, 68 runs (spin-polarised): from 48 s (66 atoms, 18 k-points) to 4.6 min (88 atoms, 18 k-points) on 16 vCPUs, summing to 2.4 h.", "phono3py and FourPhonon, phonon Boltzmann transport with three-phonon scattering and randomly sampled four-phonon processes, after a fit of force constants to given forces (11 atoms, 810 three-phonon q-points): 5.9 min on 16 vCPUs (AMD EPYC).", "Together these used 40 vCPU-hours."]}}